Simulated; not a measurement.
{"subject": "Segregation of Ti to the coincidence interface of Cu(001) with TiN(001)", "series": ["Guests at the coincidence interface of Cu(001) with TiN(001), in which the guest changes", "Ti at the interfaces of Cu (fcc), in which the other material or the faces that meet changes"], "method": "Plane-wave PAW r²SCAN, at a cutoff of 510 eV, with no spin–orbit coupling, zero-point energy or entropy. The periodic cell has 177 sites and one guest for every 0.83 nm² of the interface, 9.1 Å from its images. Its size is fixed, and its second interface, whose atoms are held, is 15.0 Å away across the Cu. The learned potential PET-MAD proposed forms at the interface from 29 starts. r²SCAN relaxed 7 of those forms, mostly the likeliest to be lowest. The perfect crystal, in a cell of 108 sites, was searched likewise. The starts had the guest both on sites and in holes, and an atom that it replaces goes to the perfect crystal. A guest beside a vacancy wasn't tried, and a large one may lie lower there. Nor was it tried on the sites of the TiN or inside that, where it may lie lower. Relaxations ran to 0.015 eV/Å, looser than the program's default, on 5 k-points with a Gaussian smearing of 0.25 eV. Each energy is a single point on 30 k-points, at a smearing of 0.15 eV, with a search for lower electronic states, extrapolated to no smearing. In those the program solves a few k-points and interpolates to the rest, which isn't its default, and the search's trials take a coarser mesh. The other cells' meshes are about as dense. The other methods are such single points on r²SCAN's lowest structures, scaled to their own volume of Cu: PBEsol (480 eV, lengths × 0.9964) and RPBE (480 eV, lengths × 1.0269). Neighbours are an element's atoms up to 1.25 times as far as its nearest. A segregation energy is a form's energy less that of the guest's lowest form in the perfect crystal, so a negative one means that the interface binds it. Whether the guest would dissolve or precipitate isn't tested.", "known_errors": "In our tests on 6 cases at interfaces, twice the area moved the lowest segregation energy by 0.04 eV on average (8% of the mean size, and at most 0.11 eV), and the change in the work of separation by 0.07 eV on average (8% of the mean size, and at most 0.18 eV). Harder searches on other potentials found a form over 0.05 eV lower, in the bulk or at the interface, in none of 20 random cases, and on the faces in 4 of 20. None of those tests had a compound wire or SiO2. ", "lab_check": "Too few measurements could be compared to pass or fail our segregation energies at interfaces. Against the only one, a loosely measured enthalpy at Al's interface with Al₂O₃, r²SCAN bound the guest too weakly, by 57% of the measured size.", "clean_interface": {"method": "r²SCAN", "surface_cells_of_wire_and_partner": [13, 9], "angle_between_their_shortest_lattice_vectors_deg": 33.7, "wire_strain_percent": 0, "partner_principal_strains_percent": [1.5, 1.5], "wire_thickness_A": 15.0, "partner_thickness_A": 8.6, "wire_atoms_in_a_full_layer": 13, "wire_atoms_added_at_the_interface": 1, "wires_outer_layers": [{"atoms": 14, "spacing_from_the_partners_first_layer_A": 2.32}], "pairs_across_the_interface": {"Cu-N": {"shortest_A": 1.99, "within_2.44_A": {"pairs_per_nm2": 7.2, "mean_A": 2.01}}, "Cu-Ti": {"shortest_A": 2.67, "within_3.5_A": {"pairs_per_nm2": 45.7, "mean_A": 2.96}}}, "work_of_separation_J_m2": 1.44, "parted_face": "The faces keep the interface's own arrangement or number of atoms, so they aren't both perfect.", "work_of_adhesion_against_a_perfect_face_J_m2": 1.32, "work_of_parting_one_layer_within_the_wire_J_m2": 2.85, "found_by": "learned potentials' searches over translations and the number of the wire's atoms, with the lowest forms relaxed in r²SCAN. The orientation and termination were chosen, and the interface was kept sharp."}, "in_the_perfect_crystal": [{"form": "in place of Cu", "r²SCAN": {"site_without_the_guest": {"neighbours": "12 Cu at a mean 2.53 Å", "Voronoi_volume_A3": 11.4}, "guest_to_neighbours_A": {"Cu": [2.57, 2.57, 2.57, 2.57, 2.57, 2.57, 2.57, 2.57, 2.57, 2.57, 2.57, 2.57]}, "guest_Voronoi_volume_A3": 12.0, "largest_move_of_the_host_A": 0.04, "guest_Bader_charge_e": 1.39, "guest_Hirshfeld_moment_muB": 0.0}, "PBEsol": {"guest_Hirshfeld_moment_muB": 0.0}, "RPBE": {"guest_Hirshfeld_moment_muB": 0.0}}], "at_the_interface": [{"form": "in place of Cu, 0.9 Å from the plane", "such_places_per_nm2": 2.41, "r²SCAN": {"site_without_the_guest": {"neighbours": "1 N at a mean 2.05 Å, 9 Cu at a mean 2.69 Å and 4 Ti at a mean 2.98 Å", "Voronoi_volume_A3": 12.8}, "guest_to_neighbours_A": {"N": [1.99], "Cu": [2.49, 2.59, 2.6, 2.62, 2.69, 2.84, 2.85, 2.86, 2.96]}, "guest_Voronoi_volume_A3": 13.2, "largest_move_of_the_host_A": 0.19, "guest_Bader_charge_e": 1.42, "guest_Hirshfeld_moment_muB": 0.0, "segregation_energy_eV": -1.18}, "PBEsol": {"guest_Hirshfeld_moment_muB": 0.0}, "RPBE": {"guest_Hirshfeld_moment_muB": 0.0}}, {"form": "in place of Cu, 0.8 Å from the plane", "such_places_per_nm2": 2.41, "r²SCAN": {"site_without_the_guest": {"neighbours": "1 N at a mean 2.00 Å and 7 Cu at a mean 2.61 Å", "Voronoi_volume_A3": 12.7}, "guest_to_neighbours_A": {"N": [1.98], "Cu": [2.47, 2.48, 2.55, 2.58, 2.66, 2.85, 2.93, 2.96]}, "guest_Voronoi_volume_A3": 13.3, "largest_move_of_the_host_A": 0.14, "guest_Bader_charge_e": 1.43, "guest_Hirshfeld_moment_muB": 0.0, "segregation_energy_eV": -1.09}}, {"form": "in place of Cu, 1.3 Å from the plane", "such_places_per_nm2": 2.41, "r²SCAN": {"site_without_the_guest": {"neighbours": "8 Cu at a mean 2.52 Å, 1 N at a mean 2.57 Å and 3 Ti at a mean 3.12 Å", "Voronoi_volume_A3": 12.7}, "guest_off_that_site_A": 0.54, "guest_to_neighbours_A": {"N": [2.02], "Cu": [2.45, 2.48, 2.65, 2.68, 2.73, 2.8, 2.83, 2.98]}, "guest_Voronoi_volume_A3": 13.5, "largest_move_of_the_host_A": 0.35, "guest_Bader_charge_e": 1.39, "guest_Hirshfeld_moment_muB": 0.0, "segregation_energy_eV": -0.95}}, {"form": "in place of Cu, 0.9 Å from the plane", "such_places_per_nm2": 2.41, "r²SCAN": {"site_without_the_guest": {"neighbours": "9 Cu at a mean 2.53 Å, 2 Ti at a mean 3.06 Å and 2 N at a mean 3.10 Å", "Voronoi_volume_A3": 12.6}, "guest_off_that_site_A": 0.87, "guest_to_neighbours_A": {"N": [2.02], "Cu": [2.38, 2.65, 2.67, 2.68, 2.68, 2.73, 2.85]}, "guest_Voronoi_volume_A3": 13.3, "largest_move_of_the_host_A": 0.6, "guest_Bader_charge_e": 1.4, "guest_Hirshfeld_moment_muB": 0.0, "segregation_energy_eV": -0.88}}, {"form": "in place of Cu, 2.6 Å from the plane (the roomiest site)", "such_places_per_nm2": 2.41, "r²SCAN": {"site_without_the_guest": {"neighbours": "13 Cu at a mean 2.70 Å", "Voronoi_volume_A3": 13.3}, "guest_to_neighbours_A": {"Cu": [2.53, 2.57, 2.58, 2.66, 2.67, 2.69, 2.71, 2.72, 2.76, 2.79, 2.81, 2.92, 2.98, 3.08]}, "guest_Voronoi_volume_A3": 13.8, "largest_move_of_the_host_A": 0.12, "guest_Bader_charge_e": 1.45, "guest_Hirshfeld_moment_muB": 0.0, "segregation_energy_eV": -0.81}}, {"form": "in place of Cu, 3.0 Å from the plane", "such_places_per_nm2": 2.41, "r²SCAN": {"site_without_the_guest": {"neighbours": "12 Cu at a mean 2.56 Å", "Voronoi_volume_A3": 12.0}, "guest_off_that_site_A": 0.45, "guest_to_neighbours_A": {"Cu": [2.53, 2.57, 2.58, 2.59, 2.63, 2.64, 2.7, 2.71, 2.76, 2.79, 2.86, 2.92, 3.0, 3.13]}, "guest_Voronoi_volume_A3": 13.6, "largest_move_of_the_host_A": 0.72, "guest_Bader_charge_e": 1.44, "guest_Hirshfeld_moment_muB": 0.0, "segregation_energy_eV": -0.44}}, {"form": "in place of Cu, 3.1 Å from the plane (the tightest site)", "such_places_per_nm2": 2.41, "r²SCAN": {"site_without_the_guest": {"neighbours": "11 Cu at a mean 2.51 Å", "Voronoi_volume_A3": 11.5}, "guest_to_neighbours_A": {"Cu": [2.4, 2.55, 2.57, 2.58, 2.61, 2.61, 2.63, 2.63, 2.64, 2.66, 2.77]}, "guest_Voronoi_volume_A3": 12.8, "largest_move_of_the_host_A": 0.4, "guest_Bader_charge_e": 1.4, "guest_Hirshfeld_moment_muB": 0.0, "segregation_energy_eV": -0.24}}], "lowest_form": {"segregation_energy_eV": {"r²SCAN": -1.18, "PBEsol": -1.13, "RPBE": -1.17}, "agreement": "The methods agree on the sign. In r²SCAN, PBEsol and RPBE the interface binds the guest. They span 0.05 eV, or 4% of the largest."}, "cohesion": {"method": "The cell is parted between its two materials by 13 Å of vacuum, with a dipole correction, and relaxed. The change in the work of separation is the guest's energy on the faces less that in its lowest form at the interface (Rice and Wang's measure), so a positive one strengthens it and a negative one embrittles it. This is ideal brittle parting, with no plasticity, and it matters only as far as the guest gathers there. r²SCAN relaxed 6 of the potential's forms on the faces. The two materials stay joined at the cell's second interface.", "lab_check": "This sort missed its lab check, of the sign of a guest's effect on adhesion. With the guest in the lowest form that counted on either face, r²SCAN (in some cases r²SCAN+rVV10) had the right sign in 12 of 13 cases where it lowers a measured adhesion, and in 6 of 11 where it raises one (3 of 11 before we found values on oxides' faces unsound, and stopped counting them). With the guest kept on the wire's face those were 9 of 13 and 9 of 11. Most of the measurements are loose, and a bare face can be far more reactive than a real one.", "with_the_guest_on_the_face_of_the_wire": {"form": "in place of Cu, 1.3 Å beneath the outermost plane of the face of Cu, though open to the vacuum", "r²SCAN": {"site_without_the_guest": {"neighbours": "9 Cu at a mean 2.52 Å"}, "guest_to_neighbours_A": {"Cu": [2.51, 2.6, 2.6, 2.63, 2.67, 2.67, 2.69, 2.69, 2.75]}, "largest_move_of_the_host_A": 0.22, "guest_Bader_charge_e": 1.3, "guest_Hirshfeld_moment_muB": 1.16, "change_in_work_function_eV": -0.03, "segregation_energy_eV": 0.12}, "PBEsol": {"guest_Hirshfeld_moment_muB": 0.22}, "RPBE": {"guest_Hirshfeld_moment_muB": 1.01}, "change_in_work_of_separation_eV_per_guest": {"r²SCAN": 1.29, "PBEsol": 1.36, "RPBE": 1.48}, "at_this_coverage": {"r²SCAN": {"J_m2": 0.25, "percent_of_the_clean_work": 17.3}}, "agreement": "The methods agree on the sign. In r²SCAN, PBEsol and RPBE it raises the work of separation of the interface. They span 0.19 eV, or 13% of the largest."}, "with_the_guest_on_the_face_of_the_other_material": {"form": "added, 1.9 Å beyond the outermost plane of the face of TiN", "r²SCAN": {"guest_to_neighbours_A": {"N": [1.86]}, "largest_move_of_the_host_A": 0.11, "guest_Bader_charge_e": 0.42, "guest_Hirshfeld_moment_muB": 1.2, "change_in_work_function_eV": -0.08, "segregation_energy_eV": 2.06}, "PBEsol": {"guest_Hirshfeld_moment_muB": 1.21}, "RPBE": {"guest_Hirshfeld_moment_muB": 1.27}, "change_in_work_of_separation_eV_per_guest": {"r²SCAN": 3.24, "PBEsol": 3.49, "RPBE": 3.24}, "at_this_coverage": {"r²SCAN": {"J_m2": 0.62, "percent_of_the_clean_work": 43.4}}, "agreement": "The methods agree on the sign. In r²SCAN, PBEsol and RPBE it raises the work of this parting, which isn't the easiest. They span 0.25 eV, or 7% of the largest."}}, "structure": {"about": "The lowest form at the interface, relaxed in r²SCAN, in Å, from the guest outwards. The interface is normal to z.", "cell": [[-7.585, 5.057, 0.0], [-5.057, -7.585, 0.0], [3.792, -2.528, 23.66]], "atoms": "Ti 0.00 0.00 0.00; N -0.17 0.21 1.97; Cu -2.40 -0.10 -0.67; Cu -0.64 1.13 -2.24; Cu 0.60 2.49 -0.42; Cu 2.37 -1.11 0.18; Cu -0.72 -1.40 -2.18; Cu 0.64 -2.72 -0.51; Cu -1.69 -2.29 0.09; Cu 1.94 0.98 -1.86; Ti 0.25 -1.95 2.12; Cu -1.90 2.24 -0.35; Ti 1.94 0.79 2.09; Ti -2.36 -0.13 2.02; Ti -0.61 2.39 2.06; Cu 1.87 -1.48 -2.18; N 2.36 -1.46 2.12; N -1.88 -2.31 2.08; N 1.50 2.79 2.09; N -2.72 1.94 2.08; Cu 0.66 -0.16 -3.94; Cu 3.99 0.71 0.12; Ti -0.20 0.24 4.07; Cu -3.16 1.21 -2.45; Cu 3.06 2.86 -0.52; Cu -3.20 -1.43 -2.44; Cu -0.71 3.64 -2.18; Cu -1.86 -0.13 -4.07; N 0.65 -3.98 2.11; Cu -0.65 -3.87 -2.29; N 0.22 -1.86 4.16; N 1.90 0.67 4.13; N 4.01 1.09 2.09; Cu 0.60 2.32 -4.03; Cu 1.86 3.56 -2.44; N -2.30 -0.18 4.10; Cu -4.69 -0.56 0.08; Cu -4.37 1.83 -0.54; N -0.62 2.35 4.11; Cu -1.27 4.70 0.03; Cu 0.62 -2.67 -4.02; Cu -3.98 -2.74 -0.65; N -4.42 -0.59 2.06; Ti 2.72 -3.55 2.08; Ti 2.33 -1.43 4.16; Cu 1.88 -4.04 -2.30; Cu 3.15 -0.16 -3.91; N -1.05 4.46 2.06; Ti 4.45 -1.10 2.10; Ti -1.42 -4.38 2.08; Cu 4.41 1.20 -2.21; Ti -1.89 -2.27 4.15; Cu -1.90 2.45 -4.05; Cu 0.56 -5.16 -0.48; Ti 1.49 2.79 4.18; Ti -3.97 -2.75 2.04; Cu -1.90 -2.69 -4.09; Cu -3.25 3.84 -1.73; Ti -2.73 1.92 4.17; Cu 3.15 2.32 -4.04; Ti 0.65 -3.97 4.21; Ti 4.01 1.08 4.16; Cu -0.62 1.11 -5.82; Cu -0.62 -1.42 -5.81; Cu -4.47 -0.16 -4.07; Ti -4.41 -0.60 4.15; N 2.75 -3.55 4.14; N 4.44 -1.02 4.13; Ti -1.03 4.46 4.15; Cu 1.88 1.08 -5.79; N -1.46 -4.39 4.14; Cu -5.69 -1.47 -2.09; Cu 1.89 -1.40 -5.80; N -0.20 0.25 6.26; N -3.99 -2.70 4.11; Cu 0.53 4.87 -4.05; Cu -4.45 2.44 -4.03; Ti 1.04 -6.05 2.11; Ti 0.22 -1.86 6.26; Ti 1.90 0.68 6.24; Cu -1.96 4.91 -3.94; Cu 0.61 -5.23 -4.03; Ti -2.31 -0.16 6.24; Ti -0.62 2.35 6.24; Cu -3.17 1.13 -5.79; Cu -3.18 -1.42 -5.81; N 2.33 -1.44 6.28; Cu -0.66 3.64 -5.83; N -1.89 -2.28 6.27; N 1.49 2.78 6.28; Cu -0.64 -3.97 -5.82; Cu 1.87 3.61 -5.80; N -2.73 1.93 6.28; Cu 4.41 1.08 -5.81; N 1.07 -6.08 4.15; N 0.64 -3.96 6.32; N 4.02 1.09 6.28; Cu -3.18 3.67 -5.80; Cu 0.63 -0.16 -7.60; N -4.41 -0.60 6.27; Ti 2.74 -3.55 6.28; Ti 4.44 -1.03 6.25; N -1.04 4.46 6.27; Ti -1.46 -4.38 6.28; Cu -1.90 -0.16 -7.58; Ti -3.99 -2.71 6.25; Cu 0.63 2.37 -7.60; Cu 0.62 -2.69 -7.59; Cu -1.91 2.36 -7.59; Cu -5.71 1.12 -5.81; Cu 3.15 -0.16 -7.60; Cu -1.90 -2.69 -7.57; Cu -5.73 -1.43 -5.81; Ti -0.25 0.26 8.31; Cu 3.15 2.35 -7.58; N 1.90 0.68 8.32; N 0.24 -1.83 8.40; N -0.62 2.36 8.27; N -2.30 -0.17 8.32; Ti 2.33 -1.39 8.32; Cu -4.44 -0.16 -7.58; Ti 1.06 -6.07 6.27; Ti -1.93 -2.27 8.31; Ti 1.48 2.74 8.31; Cu 0.62 4.89 -7.58; Cu -4.43 2.38 -7.58; Cu -1.91 4.90 -7.60; Ti 0.64 -3.96 8.35; Ti 4.01 1.05 8.32; Cu -0.63 1.10 -9.38; N 4.43 -1.02 8.32; Cu -0.64 -1.42 -9.36; N 2.77 -3.56 8.40; N -1.49 -4.37 8.40; N -4.00 -2.70 8.32; Cu 1.89 1.10 -9.39; Cu 1.90 -1.43 -9.39; Cu -3.18 1.09 -9.36; Cu -3.16 -1.43 -9.37; Cu -0.65 3.62 -9.38; Ti 4.86 -3.08 8.31; Cu -0.64 -3.97 -9.37; Cu 1.90 3.64 -9.36; Cu -6.96 -0.16 -7.59; N 1.04 -6.09 8.40; Cu -3.16 3.63 -9.39; Ti 3.21 -5.66 8.31; Cu 0.55 -1.52 10.50; Ti 6.58 -0.60 8.31; Cu 0.66 1.09 10.76; Cu -1.90 1.07 10.76; Cu -5.69 1.11 -9.37; Cu -5.68 -1.44 -9.36; Cu -1.93 -1.45 10.83; Cu 0.62 -0.19 -11.18; Cu -1.90 -0.14 -11.15; Cu 3.18 1.06 10.83; Cu 3.15 -1.40 10.83; Cu 0.64 3.65 10.76; Cu -1.81 -4.05 10.50; Cu 0.67 2.38 -11.15; Cu 0.61 -2.67 -11.14; Cu -1.93 2.34 -11.15; Cu 3.08 -3.88 10.50; Cu -1.87 -2.69 -11.15; Cu 0.64 -3.96 10.94; Cu -3.17 6.16 -9.39; Cu 3.14 2.38 -11.19; Cu -4.45 -0.17 -11.15; Cu 5.79 1.18 10.50; Cu 0.64 4.86 -11.15; Cu 5.67 -1.43 10.76; Cu -4.40 2.35 -11.19; Cu -1.88 4.91 -11.19; Cu -4.42 4.89 -11.16; Cu 3.20 -6.48 10.83; Cu -6.93 -0.20 -11.14"}, "run_times": ["relaxations with the learned potential PET-MAD, which propose the guest's sites, 3 runs (108 to 177 atoms): 96 to 206 s each on 16 vCPUs (AMD EPYC, Intel Xeon).", "r²SCAN relaxation, 3 runs (108 to 109 atoms): 95 to 318 s each on 8 vCPUs (AMD EPYC).", "r²SCAN relaxation, in which at least one calculation stopped for want of memory: 324 s on 8 vCPUs (AMD EPYC).", "r²SCAN relaxation, 2 runs (108 to 177 atoms): 14 to 19 s each on one H200.", "r²SCAN single point, with a search for lower electronic states, in the DFT code, 2 runs (108 to 177 atoms): 36 to 73 s each on one H200.", "r²SCAN single point, with a search for lower electronic states, in the DFT code, 2 runs (108 to 177 atoms): 718 to 1,613 s each on 16 vCPUs (AMD EPYC).", "PBEsol stresses of the perfect crystal, for its lattice, in the DFT code (1 atoms): 4 s on 16 vCPUs (AMD EPYC).", "PBEsol single point, with a search for lower electronic states, in the DFT code (108 atoms): 439 s on 16 vCPUs (AMD EPYC).", "PBEsol single point, with a search for lower electronic states, in the DFT code, 3 runs (108 to 177 atoms): 22 to 48 s each on one H200.", "RPBE stresses of the perfect crystal, for its lattice, in the DFT code (1 atoms): 5 s on 16 vCPUs (AMD EPYC).", "RPBE single point, with a search for lower electronic states, in the DFT code (108 atoms): 525 s on 16 vCPUs (AMD EPYC).", "RPBE single point, with a search for lower electronic states, in the DFT code, 4 runs (108 to 178 atoms): 30 to 69 s each on one H100.", "r²SCAN relaxation, 10 runs (177 atoms): 422 to 2,537 s each on 16 vCPUs (AMD EPYC, Intel Xeon).", "r²SCAN relaxation, 8 runs (177 to 178 atoms): 16 to 53 s each on one H100.", "r²SCAN single point, with a search for lower electronic states, in the DFT code, 10 runs (177 to 178 atoms): 55 to 105 s each on one H100.", "PBEsol single point, with a search for lower electronic states, in the DFT code, 3 runs (177 to 178 atoms): 49 to 90 s each on one H100.", "RPBE single point, with a search for lower electronic states, in the DFT code, 2 runs (177 atoms): 39 to 46 s each on one H200."]}